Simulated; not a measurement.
{"formula": "Sr6Au5Bi", "space_group": "Cmmm", "property": "Bader charges", "method": {"name": "r²SCAN, with Bader's analysis of the density", "program": "our DFT code", "known_error": "In our tests on over 100 crystals, our DFT code's and VASP's mean charges of an element differed by 0.01 e in the median, and by about 0.3 e at most, in perchlorates, where our DFT code's match a calculation with all the electrons."}, "notes": ["Sites are numbered by element in the order of the structure's list, and are given only where an element's atoms differ by 0.05 e or more.", "A Bader charge is not an oxidation state: in a salt it's usually smaller, and in an alloy it also counts how the atoms share the space.", "Our own script averages the atoms' charges, and gives any maximum of the density on a bond between two like atoms of a non-metal or metalloid to those atoms.", "Electrons between the atoms, as in an electride, count as an atom's unless the density has a maximum there.", "The values leave out spin–orbit coupling."], "structure": {"cell": {"a": 5.441, "b": 16.456, "c": 7.784}, "sites": [["Sr", "4k", 0, 0, 0.2397], ["Sr", "8n", 0, 0.3303, 0.2445], ["Au", "2b", 0.5, 0, 0], ["Au", "4i", 0, 0.1658, 0], ["Au", "4j", 0, 0.171, 0.5], ["Bi", "2c", 0.5, 0, 0.5]], "relaxed_in": "r²SCAN", "starting_structure": "a calculated one from the Alexandria database"}, "values": {"mean_charges_e": {"Sr": 1.37, "Au": -1.33, "Bi": -1.55}, "charges_of_unlike_sites_e": {"Au1": -1.32, "Au2": -1.44, "Au3": -1.23}, "mean_basin_volumes_Å3": {"Sr": 19.9, "Au": 36.8, "Bi": 44.8}}, "ground_state": {"method": "r²SCAN", "program": "our DFT code", "energy_above_hull_meV_per_atom": 74, "magnetic_order": "none"}, "run_times": {"this_property": ["Our DFT code, r²SCAN single point with Bader charges (12 atoms, 270 k-points): 15 s on 16 vCPUs (Intel Xeon)."]}}